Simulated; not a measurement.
{"formula": "SrHf2S4", "space_group": "Cmcm", "property": "band gap", "method": {"name": "HSE06, without phonons or spin–orbit coupling, but for the values that name the coupling", "program": "dft", "known_error": "In our tests HSE06 closed several narrow gaps, of up to 0.3 eV, and an optical one of 0.75 eV. A zero can also be false where the real crystal has a lower symmetry."}, "notes": ["The calculation keeps the crystal's symmetry, so it could miss a gap that needs orbitals or charges to order, or atoms to pair."], "structure": {"cell": {"a": 3.807, "b": 12.164, "c": 12.792}, "sites": [["Sr", "4c", 0, 0.1184, 0.25], ["Hf", "8f", 0, 0.3788, 0.0605], ["S", "4a", 0, 0, 0], ["S", "4c", 0, 0.4348, 0.25], ["S", "8f", 0, 0.2648, 0.609]], "relaxed_in": "r²SCAN", "starting_structure": "a calculated one from the Alexandria database"}, "values": {"band_gap_eV": 0.0, "band_gap_with_spin_orbit_eV": 0.0}, "ground_state": {"method": "r²SCAN", "program": "dft", "energy_above_hull_meV_per_atom": 79, "band_gap_eV": 0.0, "band_gap_with_spin_orbit_eV": 0.0, "magnetic_order": "none"}, "notes_on_the_results": {"notes": ["The valence and conduction bands overlap, by at least 0.69 eV.", "When HSE06 is made self-consistent with spin–orbit coupling, any gap is still under 0.05 eV."]}, "run_times": {"this_property": ["HSE06 single point with band energies (14 atoms, 96 k-points, bands at 9 k-points): 55 s on 16 vCPUs (AMD EPYC).", "HSE06+SOC single point with band energies (14 atoms, 96 k-points, bands at 2 k-points): 6.1 min on 32 vCPUs (AMD EPYC).", "Together these used 3.5 vCPU-hours."]}}